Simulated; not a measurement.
{"formula": "La4AsN2", "space_group": "Cmcm", "property": "Bader charges", "method": {"name": "r²SCAN, with Bader's analysis of the density", "program": "our DFT code", "known_error": "In our tests on over 100 crystals, our DFT code's and VASP's mean charges of an element differed by 0.01 e in the median, and by about 0.3 e at most, in perchlorates, where our DFT code's match a calculation with all the electrons."}, "notes": ["Sites are numbered by element in the order of the structure's list, and are given only where an element's atoms differ by 0.05 e or more.", "A Bader charge is not an oxidation state: in a salt it's usually smaller, and in an alloy it also counts how the atoms share the space.", "Our own script averages the atoms' charges, and gives any maximum of the density on a bond between two like atoms of a non-metal or metalloid to those atoms."], "caution": "Some of these results are doubtful; see the notes after them.", "values": {"mean_charges_e": null}, "structure": {"cell": {"a": 4.002, "b": 12.695, "c": 12.694}, "sites": [["La", "4a", 0, 0, 0], ["La", "4c", 0, 0.4242, 0.25], ["La", "8f", 0, 0.2707, 0.6093], ["As", "4c", 0, 0.099, 0.25], ["N", "8f", 0, 0.3574, 0.0588]], "relaxed_in": "r²SCAN", "starting_structure": "a calculated one from the Alexandria database"}, "ground_state": {"method": "r²SCAN", "program": "our DFT code", "energy_above_hull_meV_per_atom": 61, "magnetic_order": "ferromagnetic", "kind_of_order_is_decided_in_this_method": false}, "notes_on_the_results": {"notes": ["A run for this analysis departs from the ground state's: a moment differs by 0.44 μB. So one of the two isn't converged, or they are in different states. For that reason its figures, which follow, don't count as the crystal's values.", "Bader charges, in e, as each element's mean: La +1.36, As −1.81 and N −1.82.", "Where an element's atoms differ, their charges by site are: La1 +1.45, La2 +1.20 and La3 +1.40.", "The atoms' regions have mean volumes, in Å³, of: La 23.8, As 32.4 and N 16.9.", "The remaining notes are on the crystal's structure and ground state.", "The magnetic order is undecided, since no order with opposed spins was tried. DFT often gives a metal weak moments that the real one lacks, so this one's may not be real."]}, "run_times": {"this_property": ["Our DFT code, r²SCAN single point with Bader charges, 2 runs (14 atoms, 288 k-points, spin-polarised): 72 to 91 s each on 16 vCPUs (AMD EPYC)."]}}